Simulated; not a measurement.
{"subject": "Diffusion of Ir along the coincidence interface of Rh(111) with O-terminated α-quartz SiO2(0001)", "series": ["Solutes and the host's own atoms diffusing along the coincidence interface of Rh(111) with O-terminated α-quartz SiO2(0001), in which the moving element changes", "Diffusion of Ir along interfaces of Rh (fcc), in which the liner or cap changes"], "method": "Plane-wave PAW r²SCAN, at a cutoff of 570 eV, with no spin–orbit coupling, zero-point energy, tunnelling or entropy. The periodic cell has 160 sites and one defect, 9.7 Å from its images. Its size is fixed, as are the atoms at its second interface, 14.8 Å away through the Rh and 11.1 Å on the other side. The perfect crystal's cell has 108 sites, and meshes that are about as dense. A learned potential proposed the defect's forms and the hops between them, some of several atoms at once, from 4.5 Å into the Rh, where heights are negative, to 1.0 Å beyond the interface. The guest wasn't tried on the sites of the SiO2 or inside that, where it may lie lower. An optimiser of ours then relaxed on r²SCAN's forces the forms that might be lowest, and the forms and saddles of the lowest routes, aiming at 0.03 eV/Å, on 6 k-points and with a Gaussian smearing of 0.25 eV. Those runs had no spin. It passed by those of the host's hops that the potential, corrected by the case's DFT results, put about 0.3 eV or more under their route's top. For some lesser hop it found only a path that stays under the route's top, and no saddle. Hops in which atoms pass from site to site in a ring round the cell were left out. Each relaxed hop was traced from end to end, in steps that move no atom by more than about 1 Å, so a short one may have no points but its ends and its top. No frequencies were calculated. Each energy is a single point on 28 k-points, with a search for lower electronic states, extrapolated from a smearing of 0.15 eV. There the program solves a few k-points and interpolates to the rest, and the search's trials take a coarser mesh. The other methods are such single points on r²SCAN's deciding structures, on 28 k-points, scaled to their own volume of Rh: PBEsol (510 eV, lengths × 0.9943) and RPBE (510 eV, lengths × 1.0142). Lengths, charges and moments are r²SCAN's. A route is a chain of hops that carries Ir on without end, at least partly along the named direction, and its migration barrier is its highest point over that defect's lowest form. A guest and its vacancy or extra atom travel together, within about half the cell's width, so routes on which they part are left out. Each activation energy counts from the lowest state in its own cell, so where the interface binds the mover it can have a higher one than the crystal and still carry more. An activation energy adds the cost of forming that defect from the lowest state of Ir in the same cell, with the host's atoms taken from or given to the perfect crystal.", "known_errors": "In random cases without a gap, a second search, twice as hard and on another potential, changed the easiest direction's value by 0.03 eV on average (2% of the mean value), and by over 0.1 eV in 4 of 32, and the other direction's by 0.02 eV on average (1% of the mean value), and by over 0.1 eV in 3 of 32. In tests, mostly of metals' grain boundaries, a new search in a cell of about twice the area changed the easiest direction's value by 0.15 eV on average (8% of the mean value), and by over 0.1 eV in 7 of 12, and the other direction's by 0.13 eV on average (6% of the mean value), and by over 0.1 eV in 3 of 11. One ordered boundary or interface at 0 K isn't a real one, which is more disordered and has many routes.", "lab_check": "This sort missed its lab check, of activation energies along wires' interfaces. Differences between liners or caps were off by 0.39 eV, or 128% of their measured size. Real liners and caps are often amorphous, and ours are crystals.", "clean_interface": {"method": "r²SCAN", "surface_cells_of_wire_and_partner": [13, 4], "angle_between_their_shortest_lattice_vectors_deg": 13.9, "wire_strain_percent": 0, "partner_principal_strains_percent": [-1.5, -1.5], "wire_thickness_A": 14.8, "partner_thickness_A": 11.1, "wire_atoms_in_a_full_layer": 13, "wire_atoms_added_at_the_interface": 1, "wires_outer_layers": [{"atoms": 1, "spacing_from_the_partners_first_layer_A": -0.61}, {"atoms": 13, "spacing_from_the_partners_first_layer_A": 1.71}], "pairs_across_the_interface": {"Rh-O": {"shortest_A": 1.97, "within_2.5_A": {"pairs_per_nm2": 20.9, "mean_A": 2.13}}, "Rh-Si": {"shortest_A": 2.73, "within_3.04_A": {"pairs_per_nm2": 3.7, "mean_A": 2.9}}}, "work_of_parting_one_layer_within_the_wire_J_m2": 4.72, "found_by": "learned potentials' searches over translations and the number of the wire's atoms, with the lowest forms relaxed in r²SCAN. The orientation and termination were chosen, and the interface was kept sharp."}, "doubts": ["Some of these results are doubtful; see the notes after them."], "in_the_perfect_crystal": [{"defect": "Ir on a site", "searched": {"PET-MAD": {"starts": 5, "forms": 1}, "r²SCAN": {"forms": 1}}, "forms": [{"form": "A", "Ir": {"neighbours_A": {"Rh": [2.68, 2.68, 2.68, 2.68, 2.68, 2.68, 2.68, 2.68, 2.68, 2.68, 2.68, 2.68]}, "next_atom_beyond_those_A": 3.81, "Voronoi_volume_A3": 13.7, "from_the_nearest_Rh_site_A": 0.0, "Bader_charge_e": -0.15}, "over_the_lowest_form_eV": {"r²SCAN": 0.0}}], "lowest_form_over_the_lowest_state_of_Ir_here_eV": {"r²SCAN": 0.0, "PBEsol": 0.0, "RPBE": 0.0}}, {"defect": "Ir in place of Rh, with one Rh vacancy", "searched": {"PET-MAD": {"starts": 20, "forms": 5, "paths": 12}, "r²SCAN": {"forms": 5, "paths": 1}}, "forms": [{"form": "A", "Ir": {"neighbours_A": {"Rh": [2.67, 2.67, 2.67, 2.67, 2.68, 2.68, 2.68, 2.68, 2.7, 2.7, 2.7, 2.7]}, "next_atom_beyond_those_A": 3.8, "Voronoi_volume_A3": 13.7, "from_the_nearest_Rh_site_A": 0.02, "Bader_charge_e": -0.16}, "emptiest_Rh_site_before_it_was_emptied": {"neighbours_A": {"Rh": [2.69, 2.69, 2.69, 2.69, 2.69, 2.69, 2.69, 2.69, 2.69, 2.69, 2.69, 2.69]}, "next_atom_beyond_those_A": 3.8, "Voronoi_volume_A3": 13.7}, "nearest_atom_to_that_site_now_A": 2.64, "Ir_to_that_A": 3.78, "over_the_lowest_form_eV": {"r²SCAN": 0.0}}, {"form": "B", "Ir": {"neighbours_A": {"Rh": [2.68, 2.68, 2.68, 2.68, 2.68, 2.68, 2.69, 2.69, 2.69, 2.69, 2.69, 2.71]}, "next_atom_beyond_those_A": 3.8, "Voronoi_volume_A3": 13.7, "from_the_nearest_Rh_site_A": 0.01, "Bader_charge_e": -0.14}, "emptiest_Rh_site_before_it_was_emptied": {"neighbours_A": {"Rh": [2.69, 2.69, 2.69, 2.69, 2.69, 2.69, 2.69, 2.69, 2.69, 2.69, 2.69, 2.69]}, "next_atom_beyond_those_A": 3.8, "Voronoi_volume_A3": 13.7}, "nearest_atom_to_that_site_now_A": 2.64, "Ir_to_that_A": 5.36, "over_the_lowest_form_eV": {"r²SCAN": 0.03}}, {"form": "C", "Ir": {"neighbours_A": {"Rh": [2.64, 2.64, 2.64, 2.64, 2.67, 2.67, 2.69, 2.69, 2.69, 2.69, 2.7]}, "next_atom_beyond_those_A": 3.76, "Voronoi_volume_A3": 14.5, "from_the_nearest_Rh_site_A": 0.02, "Bader_charge_e": -0.14}, "emptiest_Rh_site_before_it_was_emptied": {"neighbours_A": {"Rh": [2.69, 2.69, 2.69, 2.69, 2.69, 2.69, 2.69, 2.69, 2.69, 2.69, 2.69, 2.69]}, "next_atom_beyond_those_A": 3.8, "Voronoi_volume_A3": 13.7}, "nearest_atom_to_that_site_now_A": 2.63, "Ir_to_that_A": 2.66, "over_the_lowest_form_eV": {"r²SCAN": 0.03}}, {"form": "D", "Ir": {"neighbours_A": {"Rh": [2.68, 2.68, 2.68, 2.68, 2.68, 2.68, 2.69, 2.69, 2.69, 2.69, 2.7, 2.7]}, "next_atom_beyond_those_A": 3.8, "Voronoi_volume_A3": 13.7, "from_the_nearest_Rh_site_A": 0.01, "Bader_charge_e": -0.16}, "emptiest_Rh_site_before_it_was_emptied": {"neighbours_A": {"Rh": [2.69, 2.69, 2.69, 2.69, 2.69, 2.69, 2.69, 2.69, 2.69, 2.69, 2.69, 2.69]}, "next_atom_beyond_those_A": 3.8, "Voronoi_volume_A3": 13.7}, "nearest_atom_to_that_site_now_A": 2.64, "Ir_to_that_A": 4.65, "over_the_lowest_form_eV": {"r²SCAN": 0.05}}], "lowest_form_over_the_lowest_state_of_Ir_here_eV": {"r²SCAN": 1.78, "PBEsol": 2.02, "RPBE": 1.67}, "main_hops": [{"hop": 1, "between_forms": ["C", "C"], "atoms_that_move_A": [["Ir", 2.64]], "Ir_at_the_top": {"neighbours_A": {"Rh": [2.46, 2.46, 2.46, 2.46, 2.87, 2.87, 2.87, 2.87]}, "next_atom_beyond_those_A": 3.54, "Voronoi_volume_A3": 17.1, "Bader_charge_e": -0.05}, "top_over_its_two_ends_eV": {"r²SCAN": [2.26, 2.26]}, "top_over_the_lowest_form_eV": {"r²SCAN": 2.29}}], "lowest_route_in_any_direction": {"hops_in_a_repeat": 4, "repeat_A": 2.69, "highest_hop": 1, "migration_barrier_eV": {"r²SCAN": 2.29, "PBEsol": 2.42, "RPBE": 2.12}}}, {"defect": "Ir as an interstitial, or on a site beside an interstitial Rh atom", "not_calculated": "The learned potential put this defect's forms, and any routes that it found, over 1 eV above another's."}], "at_the_interface": [{"defect": "Ir on a site", "searched": {"PET-MAD": {"starts": 42, "forms": 26}, "r²SCAN": {"forms": 14}}, "forms": [{"form": "A", "Ir": {"height_A": -3.01, "neighbours_A": {"Rh": [2.61, 2.62, 2.63, 2.66, 2.66, 2.67, 2.68, 2.68, 2.68, 2.73, 2.73, 2.77]}, "next_atom_beyond_those_A": 3.78, "Voronoi_volume_A3": 13.5, "from_the_nearest_Rh_site_A": 0.0, "Bader_charge_e": -0.15}, "over_the_lowest_form_eV": {"r²SCAN": 0.0}}, {"form": "B", "Ir": {"height_A": -3.1, "neighbours_A": {"Rh": [2.61, 2.62, 2.65, 2.65, 2.66, 2.68, 2.68, 2.69, 2.69, 2.7, 2.7, 2.7]}, "next_atom_beyond_those_A": 3.72, "Voronoi_volume_A3": 13.5, "from_the_nearest_Rh_site_A": 0.01, "Bader_charge_e": -0.13}, "over_the_lowest_form_eV": {"r²SCAN": 0.03}}, {"form": "C", "Ir": {"height_A": -3.09, "neighbours_A": {"Rh": [2.61, 2.63, 2.65, 2.66, 2.68, 2.69, 2.69, 2.7, 2.7, 2.7, 2.73, 2.78]}, "next_atom_beyond_those_A": 3.76, "Voronoi_volume_A3": 13.7, "from_the_nearest_Rh_site_A": 0.01, "Bader_charge_e": -0.12}, "over_the_lowest_form_eV": {"r²SCAN": 0.06}}], "lowest_form_over_the_lowest_state_of_Ir_here_eV": {"r²SCAN": 0.0, "PBEsol": 0.25, "RPBE": 0.42}}, {"defect": "Ir in place of Rh, with one Rh vacancy", "searched": {"PET-MAD": {"starts": 292, "forms": 314, "paths": 320}, "r²SCAN": {"forms": 35, "paths": 13, "further_tops_looked_at": 11}}, "forms": [{"form": "A", "Ir": {"height_A": -0.9, "neighbours_A": {"O": [1.98]}, "next_atom_beyond_those_A": 2.62, "Voronoi_volume_A3": 12.9, "from_the_nearest_Rh_site_A": 0.05, "Bader_charge_e": 0.25}, "emptiest_Rh_site_before_it_was_emptied": {"height_A": 1.38, "neighbours_A": {"O": [1.97, 2.06, 2.07, 2.1]}, "next_atom_beyond_those_A": 2.46, "Voronoi_volume_A3": 12.4}, "nearest_atom_to_that_site_now_A": 1.92, "Ir_to_that_A": 3.38, "host_atoms_well_off_their_sites": 1, "over_the_lowest_form_eV": {"r²SCAN": 0.0}}, {"form": "B", "Ir": {"height_A": -0.99, "neighbours_A": {"O": [1.97]}, "next_atom_beyond_those_A": 2.57, "Voronoi_volume_A3": 12.7, "from_the_nearest_Rh_site_A": 0.12, "Bader_charge_e": 0.23}, "emptiest_Rh_site_before_it_was_emptied": {"height_A": 1.38, "neighbours_A": {"O": [1.97, 2.06, 2.07, 2.1]}, "next_atom_beyond_those_A": 2.46, "Voronoi_volume_A3": 12.4}, "nearest_atom_to_that_site_now_A": 1.69, "Ir_to_that_A": 3.69, "host_atoms_well_off_their_sites": 1, "over_the_lowest_form_eV": {"r²SCAN": 0.05}}, {"form": "C", "Ir": {"height_A": -0.85, "neighbours_A": {"O": [2.06, 2.1]}, "next_atom_beyond_those_A": 2.62, "Voronoi_volume_A3": 12.7, "from_the_nearest_Rh_site_A": 0.17, "Bader_charge_e": 0.4}, "emptiest_Rh_site_before_it_was_emptied": {"height_A": -1.0, "neighbours_A": {"O": [2.17]}, "next_atom_beyond_those_A": 2.61, "Voronoi_volume_A3": 13.4}, "nearest_atom_to_that_site_now_A": 2.05, "Ir_to_that_A": 2.69, "host_atoms_well_off_their_sites": 1, "over_the_lowest_form_eV": {"r²SCAN": 0.71}}, {"form": "D", "Ir": {"height_A": -1.03, "neighbours_A": {"O": [2.06]}, "next_atom_beyond_those_A": 2.58, "Voronoi_volume_A3": 13.5, "from_the_nearest_Rh_site_A": 0.03, "Bader_charge_e": 0.24}, "emptiest_Rh_site_before_it_was_emptied": {"height_A": -0.73, "neighbours_A": {"O": [2.08, 2.11]}, "next_atom_beyond_those_A": 2.65, "Voronoi_volume_A3": 13.0}, "nearest_atom_to_that_site_now_A": 2.0, "Ir_to_that_A": 2.7, "over_the_lowest_form_eV": {"r²SCAN": 1.34}}], "lowest_form_over_the_lowest_state_of_Ir_here_eV": {"r²SCAN": 0.25, "PBEsol": 0.0, "RPBE": 0.0}, "main_hops": [{"hop": 1, "between_forms": ["one that isn't listed", "D"], "atoms_that_move_A": [["Rh", 2.64], ["O", 0.83]], "Rh_at_the_top": {"height_A": -0.66, "neighbours_A": {"O": [2.05, 2.6], "Rh": [2.34, 2.57], "Ir": [2.53]}, "next_atom_beyond_those_A": 3.0, "Voronoi_volume_A3": 16.8, "Bader_charge_e": 0.43, "moment_muB": 0.77}, "top_over_the_lowest_form_eV": {"r²SCAN": 2.47}}, {"hop": 2, "between_forms": ["one that isn't listed", "one that isn't listed"], "atoms_that_move_A": [["Ir", 2.66]], "Ir_at_the_top": {"height_A": -1.03, "neighbours_A": {"Rh": [2.42, 2.42, 2.48, 2.58, 2.68, 2.78], "O": [2.89, 2.98]}, "next_atom_beyond_those_A": 3.25, "Voronoi_volume_A3": 16.9, "Bader_charge_e": 0.04}, "top_over_the_lowest_form_eV": {"r²SCAN": 2.5}}, {"hop": 3, "between_forms": ["C", "D"], "atoms_that_move_A": [["Ir", 2.68], ["O", 0.83]], "Ir_at_the_top": {"height_A": -1.04, "neighbours_A": {"O": [1.95]}, "next_atom_beyond_those_A": 2.4, "Voronoi_volume_A3": 15.5, "Bader_charge_e": 0.32}, "top_over_its_two_ends_eV": {"r²SCAN": [1.87, 1.24]}, "top_over_the_lowest_form_eV": {"r²SCAN": 2.58}}], "lowest_route_along_[-101]": {"hops_in_a_repeat": 23, "repeat_A": {"[-101]": 6.72, "[1-21]": 6.98}, "highest_hop": 3, "migration_barrier_eV": {"r²SCAN": 2.58, "PBEsol": 3.21, "RPBE": 2.75}}, "lowest_route_along_[1-21]": {"hops_in_a_repeat": 23, "repeat_A": {"[-101]": 6.72, "[1-21]": 6.98}, "highest_hop": 3, "migration_barrier_eV": {"r²SCAN": 2.58, "PBEsol": 3.21, "RPBE": 2.75}}}, {"defect": "Ir as an interstitial, or on a site beside an interstitial Rh atom", "searched": {"PET-MAD": {"starts": 321, "forms": 160, "paths": 1016}, "r²SCAN": {"forms": 17, "paths": 4, "further_tops_looked_at": 4}}, "forms": [{"form": "A", "Ir": {"height_A": -3.07, "neighbours_A": {"Rh": [2.63, 2.64, 2.66, 2.66, 2.68, 2.68, 2.68, 2.69, 2.69, 2.71, 2.72, 2.72]}, "next_atom_beyond_those_A": 3.71, "Voronoi_volume_A3": 13.6, "from_the_nearest_Rh_site_A": 0.04, "Bader_charge_e": -0.13}, "Rh_atom_farthest_off_a_site": {"height_A": 1.02, "neighbours_A": {"O": [1.98, 2.01]}, "next_atom_beyond_those_A": 2.22, "Voronoi_volume_A3": 12.9, "from_the_nearest_Rh_site_A": 2.24}, "Ir_to_that_A": 5.06, "host_atoms_well_off_their_sites": 2, "over_the_lowest_form_eV": {"r²SCAN": 0.0}}, {"form": "B", "Ir": {"height_A": -3.09, "neighbours_A": {"Rh": [2.58, 2.63, 2.66, 2.67, 2.68, 2.69, 2.7, 2.7, 2.71, 2.73, 2.74, 2.74]}, "next_atom_beyond_those_A": 3.71, "Voronoi_volume_A3": 13.7, "from_the_nearest_Rh_site_A": 0.05, "Bader_charge_e": -0.14}, "Rh_atom_farthest_off_a_site": {"height_A": 1.02, "neighbours_A": {"O": [1.98, 2.01]}, "next_atom_beyond_those_A": 2.22, "Voronoi_volume_A3": 12.9, "from_the_nearest_Rh_site_A": 2.25}, "Ir_to_that_A": 4.65, "host_atoms_well_off_their_sites": 2, "over_the_lowest_form_eV": {"r²SCAN": 0.02}}, {"form": "C", "Ir": {"height_A": -0.96, "neighbours_A": {"O": [2.0]}, "next_atom_beyond_those_A": 2.6, "Voronoi_volume_A3": 12.8, "from_the_nearest_Rh_site_A": 0.05, "Bader_charge_e": 0.21}, "Rh_atom_farthest_off_a_site": {"height_A": 1.02, "neighbours_A": {"O": [1.98, 2.01]}, "next_atom_beyond_those_A": 2.23, "Voronoi_volume_A3": 12.9, "from_the_nearest_Rh_site_A": 2.24}, "Ir_to_that_A": 4.08, "host_atoms_well_off_their_sites": 2, "over_the_lowest_form_eV": {"r²SCAN": 0.07}}, {"form": "D", "Ir": {"height_A": -1.14, "neighbours_A": {"Rh": [2.37, 2.53, 2.56, 2.56, 2.64, 2.66, 2.67, 2.68, 2.7, 2.91], "O": [3.11, 3.12]}, "next_atom_beyond_those_A": 3.53, "Voronoi_volume_A3": 14.0, "from_the_nearest_Rh_site_A": 0.45, "Bader_charge_e": -0.06}, "Rh_atom_farthest_off_a_site": {"height_A": 0.8, "neighbours_A": {"O": [1.97, 2.0]}, "next_atom_beyond_those_A": 2.33, "Voronoi_volume_A3": 12.2, "from_the_nearest_Rh_site_A": 1.94}, "Ir_to_that_A": 2.37, "host_atoms_well_off_their_sites": 3, "over_the_lowest_form_eV": {"r²SCAN": 0.98}}, {"form": "E", "Ir": {"height_A": -1.24, "neighbours_A": {"Rh": [2.3, 2.49, 2.5, 2.55, 2.57, 2.68, 2.73, 2.73, 2.75, 2.77], "O": [2.89]}, "next_atom_beyond_those_A": 3.24, "Voronoi_volume_A3": 13.1, "from_the_nearest_Rh_site_A": 0.34, "Bader_charge_e": -0.07}, "Rh_atom_farthest_off_a_site": {"height_A": 0.91, "neighbours_A": {"O": [2.02, 2.22, 2.26], "Ir": [2.3]}, "next_atom_beyond_those_A": 2.65, "Voronoi_volume_A3": 12.6, "from_the_nearest_Rh_site_A": 2.0}, "Ir_to_that_A": 2.3, "host_atoms_well_off_their_sites": 1, "over_the_lowest_form_eV": {"r²SCAN": 1.32}}], "lowest_form_over_the_lowest_state_of_Ir_here_eV": {"r²SCAN": 0.85, "PBEsol": 1.38, "RPBE": 1.55}, "main_hops": [{"hop": 1, "between_forms": ["E", "D"], "atoms_that_move_A": [["Ir", 2.74], ["Rh", 1.96], ["Rh", 1.7], ["O", 1.11]], "Ir_at_the_top": {"height_A": -1.28, "neighbours_A": {"Rh": [2.31, 2.46, 2.46, 2.46, 2.53, 2.67, 2.75, 2.77], "O": [2.88]}, "next_atom_beyond_those_A": 3.09, "Voronoi_volume_A3": 13.8, "Bader_charge_e": -0.03}, "top": "A saddle that converged only to 0.07 eV/Å.", "top_over_its_two_ends_eV": {"r²SCAN": [1.4, 1.74]}, "top_over_the_lowest_form_eV": {"r²SCAN": 2.72}}], "lowest_route_along_[-101]": {"hops_in_a_repeat": 11, "repeat_A": {"[-101]": 2.69, "[1-21]": 9.31}, "highest_hop": 1, "migration_barrier_eV": {"r²SCAN": 2.72, "PBEsol": 2.79, "RPBE": 2.32}}, "lowest_route_along_[1-21]": {"hops_in_a_repeat": 11, "repeat_A": {"[-101]": 2.69, "[1-21]": 9.31}, "highest_hop": 1, "migration_barrier_eV": {"r²SCAN": 2.72, "PBEsol": 2.79, "RPBE": 2.32}}}], "result": {"in the perfect crystal": {"carried_in_r²SCAN_by": "Ir in place of Rh, with one Rh vacancy", "activation_energy_eV": {"r²SCAN": 4.07, "PBEsol": 4.44, "RPBE": 3.79}}, "along [-101]": {"carried_in_r²SCAN_by": "Ir in place of Rh, with one Rh vacancy", "activation_energy_eV": {"r²SCAN": 2.83, "PBEsol": 3.21, "RPBE": 2.75}}, "along [1-21]": {"carried_in_r²SCAN_by": "Ir in place of Rh, with one Rh vacancy", "activation_energy_eV": {"r²SCAN": 2.83, "PBEsol": 3.21, "RPBE": 2.75}}, "segregation_energy_eV_negative_if_bound": {"r²SCAN": -0.07, "PBEsol": -0.31, "RPBE": -0.49}, "easiest_top_over_the_lowest_state_in_the_perfect_crystal_eV": {"r²SCAN": 2.76, "PBEsol": 2.9, "RPBE": 2.26}, "easiest_direction_less_the_perfect_crystal_eV": {"r²SCAN": -1.24, "PBEsol": -1.23, "RPBE": -1.03}, "agreement": "The methods agree on the sign. In r²SCAN, PBEsol and RPBE the activation energy is lower along the interface. They span 0.21 eV, or 17% of the largest.", "with_the_segregation_energy_counted": {"about": "That difference plus the segregation energy is the change in the activation energy of the flux of Ir, while it's dilute and in equilibrium with the perfect crystal. A strongly bound one soon fills its sites, and then gains less.", "easiest_direction_less_the_perfect_crystal_eV": {"r²SCAN": -1.31, "PBEsol": -1.54, "RPBE": -1.52}, "agreement": "The methods agree on the sign. In r²SCAN, PBEsol and RPBE that flux has a lower activation energy along the interface. They span 0.23 eV, or 15% of the largest."}, "log10_rates": {"about": "The common logarithm of (kT/h) exp(−E/kT), per second, with that activation energy as E. The prefactor is assumed, and entropies and correlation are left out, so it may be off by a few powers of ten.", "at_100_C": {"easiest direction": {"r²SCAN": -25.3, "PBEsol": -30.5, "RPBE": -24.3, "spread": 6.2}, "perfect crystal": {"r²SCAN": -42.1, "PBEsol": -47.1, "RPBE": -38.3, "spread": 8.8}}, "at_400_C": {"easiest direction": {"r²SCAN": -8.0, "PBEsol": -10.9, "RPBE": -7.4, "spread": 3.5}, "perfect crystal": {"r²SCAN": -17.3, "PBEsol": -20.1, "RPBE": -15.2, "spread": 4.9}}}}, "structures": {"of": "Ir in place of Rh, with one Rh vacancy, at the interface, relaxed in r²SCAN", "cell_A": [[9.4058, 2.3273, 0.0], [-6.7184, 6.982, 0.0], [1.2485, 0.1723, 25.9086]], "interface_at_z_A": 12.95, "symbols": "Si Si Si Si O O O O O O O O Rh Rh Rh Rh Rh Rh Rh Rh Rh Rh Rh Rh Rh O O O O O O O O Si Si Si Si O O O O O O O O Si Si Si Si O O O O O O O O Si Si Si Si O O O O O O O O Si Si Si Si O O O O O O O O Rh Rh Rh Rh Rh Rh Rh Rh Rh Rh Rh Rh Rh Rh Rh Rh Rh Rh Rh Rh Rh Rh Rh Rh Rh Rh Rh Rh Rh Rh Rh Rh Rh Rh Rh Rh Rh Rh Rh Rh Rh Rh Rh Rh Rh Rh Rh Rh Rh Rh Rh Rh Rh Rh Rh Rh Rh Rh Rh Rh Rh Rh Rh Rh Rh Rh Rh Rh Rh Rh Rh Rh Rh Rh Rh Rh Rh Ir", "lowest_form_A": [[6.76, 2.8, 22.11], [3.54, 5.82, 22.06], [2.09, 1.31, 22.21], [-1.37, 5.14, 22.06], [6.55, 1.61, 23.21], [3.37, 4.38, 22.75], [-4.51, 6.91, 23.08], [-1.42, 3.8, 22.94], [-1.53, 6.42, 23.09], [1.36, 2.38, 23.24], [3.61, 6.9, 23.31], [6.4, 4.16, 22.87], [-2.98, 6.44, 24.56], [2.43, 1.87, 24.94], [1.06, 4.14, 24.84], [-0.33, 6.39, 24.82], [5.12, 1.81, 24.82], [3.71, 4.15, 24.73], [2.33, 6.46, 24.86], [1.05, 8.77, 24.84], [6.4, 4.16, 24.82], [5.03, 6.44, 24.83], [3.72, 8.83, 24.82], [-0.25, 1.8, 24.83], [-1.66, 4.07, 24.86], [5.1, 1.34, 13.66], [1.16, 3.92, 13.76], [9.24, 1.7, 14.0], [5.5, 5.95, 13.6], [0.2, 6.33, 13.76], [3.97, 3.66, 13.76], [-4.09, 6.17, 14.04], [7.96, 4.06, 13.99], [0.99, 5.27, 14.72], [4.47, 2.42, 14.72], [-3.73, 4.77, 14.78], [8.88, 3.04, 14.84], [5.6, 3.04, 15.67], [2.39, 5.9, 15.22], [0.8, 1.52, 15.34], [-2.24, 4.9, 15.38], [0.23, 4.88, 16.07], [3.36, 1.69, 15.63], [4.79, 6.55, 16.0], [8.13, 2.54, 16.19], [6.65, 2.52, 16.79], [3.34, 6.09, 16.52], [1.98, 1.44, 16.44], [-1.26, 4.68, 16.65], [-0.48, 8.02, 17.22], [3.39, 4.69, 17.33], [-4.84, 6.99, 17.2], [-1.38, 3.19, 17.24], [-1.52, 5.74, 17.85], [1.86, 2.57, 17.59], [2.92, 7.24, 17.58], [6.59, 3.49, 18.08], [-0.97, 7.13, 18.48], [2.56, 3.78, 18.39], [3.72, 8.46, 18.29], [7.29, 4.87, 18.53], [-2.16, 7.86, 19.29], [1.41, 4.62, 19.14], [9.28, 2.34, 19.03], [6.15, 5.88, 19.0], [0.28, 6.93, 19.48], [3.58, 3.27, 19.53], [4.74, 7.98, 19.45], [-1.07, 2.3, 19.75], [1.05, 5.74, 20.24], [4.36, 2.1, 20.33], [5.68, 6.89, 20.16], [9.1, 3.31, 20.3], [5.79, 2.62, 20.83], [2.37, 6.26, 21.02], [1.16, 1.29, 20.89], [-2.48, 5.28, 20.9], [0.08, 5.14, 21.38], [3.56, 1.65, 21.66], [4.91, 6.01, 21.26], [8.27, 2.68, 21.53], [-2.9, 5.52, 1.06], [2.52, 0.87, 1.05], [1.17, 3.21, 1.12], [-0.2, 5.52, 1.03], [-1.53, 7.84, 1.12], [3.84, 3.2, 1.04], [2.5, 5.52, 1.12], [1.17, 7.86, 1.05], [6.54, 3.21, 1.04], [5.16, 5.52, 1.05], [3.86, 7.86, 1.06], [-0.18, 0.85, 1.11], [-1.55, 3.2, 1.11], [-1.52, 4.72, 3.29], [-2.85, 7.06, 3.3], [2.52, 2.4, 3.26], [1.17, 4.74, 3.28], [-0.18, 7.05, 3.26], [5.21, 2.4, 3.29], [3.86, 4.73, 3.27], [2.52, 7.05, 3.3], [7.89, 2.4, 3.26], [6.55, 4.72, 3.28], [-4.2, 4.74, 3.25], [-5.54, 7.06, 3.26], [-0.17, 2.4, 3.28], [-0.16, 3.96, 5.47], [-1.5, 6.28, 5.48], [3.88, 1.63, 5.49], [2.54, 3.96, 5.47], [1.2, 6.29, 5.48], [6.57, 1.64, 5.47], [5.22, 3.96, 5.47], [3.88, 6.28, 5.48], [2.54, 8.61, 5.48], [7.91, 3.96, 5.48], [-2.85, 3.95, 5.48], [-4.18, 6.28, 5.48], [1.19, 1.63, 5.47], [1.2, 3.19, 7.67], [-0.13, 5.52, 7.65], [-1.48, 7.83, 7.68], [3.88, 3.18, 7.69], [2.56, 5.5, 7.71], [1.21, 7.84, 7.68], [6.58, 3.18, 7.69], [5.24, 5.52, 7.66], [3.9, 7.85, 7.68], [-0.14, 0.86, 7.67], [-1.47, 3.19, 7.69], [-2.82, 5.51, 7.69], [2.55, 0.85, 7.69], [2.56, 2.39, 9.88], [1.25, 4.72, 9.89], [-0.11, 7.05, 9.82], [5.25, 2.4, 9.83], [3.88, 4.72, 9.88], [2.58, 7.04, 9.92], [7.93, 2.38, 9.92], [6.58, 4.7, 9.88], [5.25, 7.05, 9.85], [-5.5, 7.03, 9.9], [-0.14, 2.38, 9.87], [-1.44, 4.7, 9.9], [-2.8, 7.02, 9.9], [3.9, 1.57, 11.97], [2.57, 3.98, 12.27], [1.22, 6.35, 12.0], [6.54, 1.66, 12.04], [5.23, 3.95, 12.0], [3.96, 6.32, 12.06], [2.57, 8.62, 12.06], [7.93, 3.96, 12.04], [-2.76, 3.96, 11.98], [1.24, 1.6, 12.0], [-0.09, 3.93, 12.02], [-1.43, 6.25, 12.05], [-4.14, 6.29, 12.06]], "top_of_the_easiest_route_A": [[6.76, 2.8, 22.11], [3.54, 5.82, 22.06], [2.09, 1.31, 22.21], [-1.37, 5.14, 22.06], [6.55, 1.61, 23.21], [3.37, 4.38, 22.75], [-4.51, 6.91, 23.08], [-1.42, 3.8, 22.94], [-1.53, 6.42, 23.09], [1.36, 2.38, 23.24], [3.61, 6.9, 23.31], [6.4, 4.16, 22.87], [-2.98, 6.44, 24.56], [2.43, 1.87, 24.94], [1.06, 4.14, 24.84], [-0.33, 6.39, 24.82], [5.12, 1.81, 24.82], [3.71, 4.15, 24.73], [2.33, 6.46, 24.86], [1.05, 8.77, 24.84], [6.4, 4.16, 24.82], [5.03, 6.44, 24.83], [3.72, 8.83, 24.82], [-0.25, 1.8, 24.83], [-1.66, 4.07, 24.86], [5.0, 1.42, 13.75], [1.01, 4.19, 13.7], [9.81, 2.49, 13.74], [5.46, 5.92, 13.6], [0.35, 6.69, 14.16], [3.82, 3.73, 13.87], [-3.72, 6.15, 14.25], [7.89, 4.29, 13.98], [1.11, 5.38, 14.79], [4.37, 2.56, 14.81], [-3.62, 4.61, 14.81], [8.93, 3.38, 14.8], [5.57, 3.1, 15.72], [2.58, 5.9, 15.23], [0.65, 1.87, 15.63], [-2.01, 4.68, 15.33], [0.42, 4.94, 16.2], [3.29, 1.78, 15.72], [4.98, 6.46, 16.11], [8.13, 2.47, 15.89], [6.73, 2.52, 16.69], [3.48, 6.05, 16.57], [1.92, 1.55, 16.56], [-1.08, 4.66, 16.71], [-0.41, 8.02, 17.16], [3.45, 4.66, 17.38], [-4.89, 7.03, 17.17], [-1.23, 3.21, 17.35], [-1.52, 5.8, 17.78], [1.92, 2.56, 17.82], [3.0, 7.23, 17.56], [6.77, 3.46, 18.0], [-0.96, 7.19, 18.43], [2.61, 3.83, 18.49], [3.74, 8.47, 18.29], [7.36, 4.85, 18.56], [-2.16, 7.95, 19.2], [1.43, 4.71, 19.15], [9.29, 2.3, 19.05], [6.18, 5.83, 19.0], [0.25, 6.97, 19.48], [3.62, 3.38, 19.66], [4.8, 7.98, 19.4], [-1.06, 2.27, 19.81], [1.05, 5.8, 20.26], [4.37, 2.13, 20.34], [5.7, 6.86, 20.14], [9.11, 3.27, 20.33], [5.83, 2.6, 20.81], [2.36, 6.31, 21.04], [1.18, 1.26, 20.88], [-2.46, 5.26, 20.87], [0.09, 5.17, 21.38], [3.57, 1.63, 21.64], [4.9, 6.01, 21.23], [8.28, 2.64, 21.56], [-2.92, 5.53, 1.06], [2.51, 0.87, 1.05], [1.16, 3.21, 1.12], [-0.22, 5.52, 1.03], [-1.55, 7.84, 1.12], [3.82, 3.2, 1.04], [2.48, 5.52, 1.11], [1.16, 7.87, 1.05], [6.52, 3.21, 1.04], [5.14, 5.53, 1.05], [3.85, 7.86, 1.06], [-0.19, 0.86, 1.11], [-1.56, 3.2, 1.11], [-1.55, 4.73, 3.28], [-2.88, 7.06, 3.29], [2.49, 2.41, 3.26], [1.14, 4.74, 3.27], [-0.21, 7.06, 3.26], [5.18, 2.4, 3.27], [3.83, 4.73, 3.25], [2.48, 7.06, 3.29], [7.86, 2.4, 3.24], [6.52, 4.73, 3.27], [-4.24, 4.75, 3.25], [-5.57, 7.06, 3.26], [-0.2, 2.41, 3.28], [-0.2, 3.96, 5.49], [-1.54, 6.29, 5.48], [3.83, 1.63, 5.48], [2.48, 3.96, 5.46], [1.15, 6.3, 5.46], [6.52, 1.64, 5.46], [5.17, 3.96, 5.46], [3.83, 6.29, 5.45], [2.49, 8.62, 5.47], [7.86, 3.95, 5.47], [-2.89, 3.96, 5.45], [-4.23, 6.29, 5.48], [1.15, 1.64, 5.48], [1.15, 3.2, 7.7], [-0.19, 5.54, 7.65], [-1.56, 7.85, 7.68], [3.82, 3.19, 7.65], [2.46, 5.52, 7.65], [1.14, 7.86, 7.66], [6.52, 3.18, 7.68], [5.18, 5.52, 7.62], [3.82, 7.85, 7.68], [-0.2, 0.87, 7.67], [-1.53, 3.18, 7.66], [-2.89, 5.5, 7.64], [2.48, 0.87, 7.7], [2.51, 2.47, 10.02], [1.15, 4.77, 9.9], [-0.21, 7.1, 9.84], [5.14, 2.48, 9.88], [3.84, 4.85, 9.76], [2.46, 7.08, 9.94], [7.84, 2.42, 9.91], [6.53, 4.73, 9.82], [5.19, 7.07, 9.81], [-5.56, 7.07, 9.87], [-0.17, 2.42, 9.9], [-1.52, 4.69, 9.84], [-2.89, 7.01, 9.8], [1.06, 6.49, 12.12], [6.44, 1.77, 12.01], [3.81, 1.34, 12.0], [3.85, 6.28, 12.01], [2.48, 8.61, 12.04], [7.82, 4.01, 12.01], [-2.86, 3.91, 11.92], [-4.22, 6.19, 12.08], [1.15, 1.54, 12.07], [-0.09, 3.97, 12.05], [-1.54, 6.18, 11.91], [-1.69, 6.52, 14.35], [3.94, 3.74, 11.92]]}, "notes_on_the_results": {"doubts": ["For Ir as an interstitial, or on a site beside an interstitial Rh atom, at the interface: its highest hop along [-101] moves 4 atoms at once, by 7.5 Å in all, in a cell only 9.7 Å wide, so its barrier may depend on that width.", "For Ir as an interstitial, or on a site beside an interstitial Rh atom, at the interface: its highest hop along [1-21] moves 4 atoms at once, by 7.5 Å in all, in a cell only 9.7 Å wide, so its barrier may depend on that width."]}, "run_times": ["search for forms and paths on the learned potential PET-MAD, 25 runs (107 to 161 atoms): 3 to 3,048 s each on 8 vCPUs (AMD EPYC, AMD EPYC 9755, Intel Xeon).", "search for forms and paths on the learned potential PET-MAD, 3 runs (159 to 161 atoms): 43 to 11,188 s each on 16 vCPUs (AMD EPYC, AMD EPYC 9755).", "force constants on the learned potential PET-MAD, from which DFT's optimiser starts, 51 runs (159 to 161 atoms): 39 to 290 s each on 8 vCPUs (AMD EPYC, AMD EPYC 9755, Intel Xeon).", "r²SCAN relaxations of forms, paths and saddles in the DFT code, 53 runs (159 to 161 atoms): 15 to 458 s each on one H100.", "r²SCAN single point, with a search for lower electronic states, in the DFT code, 22 runs (107 to 161 atoms): 43 to 82 s each on one H100.", "PBEsol stresses of the perfect crystal, for its lattice, in the DFT code (1 atoms): 6 s on 16 vCPUs (AMD EPYC).", "PBEsol single point, with a search for lower electronic states, in the DFT code, 14 runs (107 to 161 atoms): 22 to 46 s each on one H100.", "RPBE stresses of the perfect crystal, for its lattice, in the DFT code (1 atoms): 5 s on 16 vCPUs (AMD EPYC).", "RPBE single point, with a search for lower electronic states, in the DFT code, 13 runs (107 to 161 atoms): 24 to 38 s each on one H100.", "r²SCAN relaxations of forms, paths and saddles in the DFT code (159 atoms): 5,097 s on 16 vCPUs (AMD EPYC 9755).", "r²SCAN single point, with a search for lower electronic states, in the DFT code, 2 runs (108 to 160 atoms): 765 to 2,771 s each on 16 vCPUs (Intel Xeon).", "RPBE single point, with a search for lower electronic states, in the DFT code (160 atoms): 27 s on one H200.", "r²SCAN relaxations of forms, paths and saddles in the DFT code, 6 runs (107 to 108 atoms): 317 to 872 s each on 8 vCPUs (AMD EPYC 9755)."]}